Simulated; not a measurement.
{"formula": "Sc2PtAuGe2", "space_group": "P3m1", "property": "optical response and colour of a metal", "method": {"name": "r²SCAN", "program": "dft", "known_error": "In our tests on 21 metals, its reflectance near 633 nm missed the measured one by 4 percentage points in the median, but by 19 to 28 in copper, TiN and AuAl₂, and in an earlier test by 38 in VN."}, "notes": ["The spectrum is that of independent particles, without local fields or spin–orbit coupling. The free electrons' damping isn't calculated, but taken as 0.1 eV. The transitions between bands are smeared by 0.1 eV, and their lifetimes, which would smooth peaks and dips, are left out.", "A reflectance is a flat surface's at normal incidence, and the colour is that of its mirror reflection in daylight. They and ε are means over polarisations. The film is free-standing and has that mean ε, and the sunlight is AM1.5G. The sphere is far smaller than the wavelength, and a value for a range is a mean over photon energy.", "The lowest plasmon is taken as the first energy at which ε₁ rises through zero with an ε₂ under 2, or under 5 if that zero is sharp. The strongest peak of energy loss can lie far higher. Over 8 eV ε₁ often grazes zero, so the plasmon can be many eV wide, and another zero could have counted. Its energy hasn't been tested against measurement."], "values": {"unscreened_plasma_energy_of_free_electrons_eV": 3.77, "least_unscreened_plasma_energy_over_polarisations_eV": 3.38, "polarisation_of_plasmon_and_onset": "across c", "lowest_plasmon_eV": 15.3, "interband_onset_eV": null, "reflectance_percent": {"450 nm": 51, "550 nm": 49, "633 nm": 49, "650 nm": 48}, "permittivity_at_633_nm": {"ε1": 15, "ε2": 21}, "interband_ε2": {"0.5 eV": 12, "0.75 eV": 20, "1 eV": 11, "1.25 eV": 9.0, "1.5 eV": 11, "2 eV": 22, "3 eV": 16, "5 eV": 11}, "colour_CIELAB": {"L*": 76, "a*": 1, "b*": -2, "C*": 2}, "sunlight_absorbed_by_an_opaque_piece_percent": 52, "daylight_through_a_10_nm_film_percent": 21, "width_of_hyperbolic_range_eV": 0.0, "absorption_of_a_small_sphere_in_water_um2_per_um3": {"400 to 700 nm": 11, "700 to 1350 nm": 5.5}, "mean_interband_ε2_from_800_to_2500_nm": 13}, "structure": {"cell": {"a": 4.28, "c": 6.838}, "sites": [["Sc", "1a", 0, 0, 0], ["Sc", "1a", 0, 0, 0.4824], ["Pt", "1b", "1/3", "2/3", 0.189], ["Au", "1c", "2/3", "1/3", 0.6895], ["Ge", "1b", "1/3", "2/3", 0.7967], ["Ge", "1c", "2/3", "1/3", 0.2763]], "relaxed_in": "r²SCAN", "starting_structure": "a calculated one from the Open Quantum Materials Database"}, "ground_state": {"method": "r²SCAN", "program": "dft", "energy_above_hull_meV_per_atom": 2, "magnetic_order": "none"}, "notes_on_the_results": {"notes": ["The free electrons' plasma energy is 3.77 eV (4.0 across c and 3.4 along c). The plasmon is given for light polarised across c, where the crystal conducts best. That polarisation's ε₁ first rises through zero at 1.11 eV, but with an ε₂ of 11 that is too damped to count as a plasmon. The lowest zero that is sharp, or has little loss, is the plasmon at 15.30 eV.", "Up to 8 eV, the mean ε₂ of the transitions between bands has local peaks of 21 at 0.8 eV and 24 at 2.1 eV. For light polarised across c, the ε₂ of the transitions between bands is already over 1 at 0.3 eV, the lowest energy that is looked at, so no onset is given. A clear window, in which it stays under 1 just above the plasmon, is looked for only where the plasmon lies under 5 eV.", "At 633 nm, by axis, ε is 11 + 16i across c and 22 + 31i along c. Depending on the polarisation, it reflects 45% across c and 56% along c, a contrast of 12 points by the unrounded values.", "Between 0.5 and 5 eV, a small sphere of it in water absorbs with its most prominent peak at 1.10 eV, where its cross-section for each volume is 7.7 μm² per μm³ and ε is −0.70 + 11i for the polarisation that absorbs most. By 5 eV that cross-section has risen further, to 49. The sphere's plasmon needs ε₁ near −3.5 and a small ε₂.", "From 2.19 eV to 4.19 eV, ε₁ is negative for one polarisation and positive for another, and that is the widest of several such stretches. But to count as hyperbolic it has to be larger in size than ε₂ in both, and no such range is 0.05 eV wide. Within that stretch it comes nearest at 2.64 eV, where ε is 10 + 18i across c and −7.5 + 17i along c."]}, "run_times": {"this_property": ["r²SCAN single point with independent-particle optics (6 atoms, 700 k-points, 92 bands, k·p interpolation between the k-points): 56 s on 4 vCPUs (AMD EPYC)."]}}